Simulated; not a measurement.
{"formula": "Y4CuO7", "space_group": "C2/m", "property": "infrared spectrum", "method": {"name": "r²SCAN, from the harmonic vibrations at Γ and the Born charges, with those charges from Berry phases, and with the electronic permittivity in HSE06", "program": "dft", "known_error": "In our tests of r²SCAN on 200 measured infrared and Raman lines of 41 crystals, half of the frequencies were within 1.6% and nine in ten within 7%, soft ones worst, but no intensity was compared with a measurement; none of those tests was on a magnet."}, "notes": ["In our tests HSE06's electronic permittivity was 5% below the measured one in MnO, and 7 to 25% below PBEsol+U's in four oxides.", "By symmetry, the optical modes are 10Ag + 5Bg, seen in Raman spectra alone; and 6Au + 12Bu, seen in infrared spectra alone.", "Only a few kinds of bond are examined in naming a mode's motion, so it may also stretch others.", "The magnetic order has less symmetry than the atoms, and the modes are averaged over its domains, so any splitting that it causes is left out.", "The lines are at their harmonic, transverse frequencies. Stability away from Γ wasn't calculated. Intensities are areas, averaged over directions and for a mole of the formula as it's written. A relative one has the largest as 100, and is null where symmetry forbids the line. Brackets give the direction of the field that is absorbed. Only the main shares of the kinetic energy are given.", "The remaining notes are on the crystal's structure and ground state.", "r²SCAN can choose the wrong magnetic order, or give one to a crystal that really has none."], "caution": "The crystal's structure or ground state is in some doubt; see the notes after the results.", "values": {"infrared_active_lines": 18, "strongest_line_cm-1": 321, "its_intensity_km_per_mol": 1831, "total_intensity_km_per_mol": 9642, "highest_polar_longitudinal_frequency_cm-1": 684, "lines": [{"frequency_cm-1": 106, "symmetry": "Bu (⊥ b)", "relative_intensity": 16, "raman_active": false, "kinetic_energy": "O 39%, Cu 31%, Y 30%"}, {"frequency_cm-1": 106, "symmetry": "Au (∥ b)", "relative_intensity": 15, "raman_active": false, "kinetic_energy": "Y 46%, O 27%, Cu 26%"}, {"frequency_cm-1": 114, "symmetry": "Ag", "relative_intensity": null, "raman_active": true, "kinetic_energy": "Y 94%"}, {"frequency_cm-1": 119, "symmetry": "Bg", "relative_intensity": null, "raman_active": true, "kinetic_energy": "Y 87%"}, {"frequency_cm-1": 142, "symmetry": "Bu (⊥ b)", "relative_intensity": 4, "raman_active": false, "kinetic_energy": "Cu 45%, Y 45%"}, {"frequency_cm-1": 158, "symmetry": "Bg", "relative_intensity": null, "raman_active": true, "kinetic_energy": "Y 96%"}, {"frequency_cm-1": 169, "symmetry": "Au (∥ b)", "relative_intensity": 11, "raman_active": false, "kinetic_energy": "Y 72%, Cu 16%"}, {"frequency_cm-1": 182, "symmetry": "Ag", "relative_intensity": null, "raman_active": true, "kinetic_energy": "Y 93%"}, {"frequency_cm-1": 210, "symmetry": "Ag", "relative_intensity": null, "raman_active": true, "kinetic_energy": "Y 57%, O 43%"}, {"frequency_cm-1": 221, "symmetry": "Bu (⊥ b)", "relative_intensity": 4, "raman_active": false, "kinetic_energy": "Y 61%, Cu 30%"}, {"frequency_cm-1": 223, "symmetry": "Bu (⊥ b)", "relative_intensity": 31, "raman_active": false, "kinetic_energy": "Y 39%, O 34%, Cu 27%"}, {"frequency_cm-1": 243, "symmetry": "Bu (⊥ b)", "relative_intensity": 13, "raman_active": false, "kinetic_energy": "O 67%, Y 29%"}, {"frequency_cm-1": 245, "symmetry": "Ag", "relative_intensity": null, "raman_active": true, "kinetic_energy": "Y 71%, O 29%"}, {"frequency_cm-1": 267, "symmetry": "Ag", "relative_intensity": null, "raman_active": true, "kinetic_energy": "Y 54%, O 46%"}, {"frequency_cm-1": 274, "symmetry": "Bg", "relative_intensity": null, "raman_active": true, "kinetic_energy": "O 93%"}, {"frequency_cm-1": 289, "symmetry": "Au (∥ b)", "relative_intensity": 68, "raman_active": false, "kinetic_energy": "O 68%, Cu 31%"}, {"frequency_cm-1": 296, "symmetry": "Bu (⊥ b)", "relative_intensity": 44, "raman_active": false, "kinetic_energy": "O 49%, Y 37%"}, {"frequency_cm-1": 321, "symmetry": "Bu (⊥ b)", "relative_intensity": 100, "raman_active": false, "kinetic_energy": "O 85%"}, {"frequency_cm-1": 366, "symmetry": "Ag", "relative_intensity": null, "raman_active": true, "kinetic_energy": "O 83%, Y 17%"}, {"frequency_cm-1": 383, "symmetry": "Ag", "relative_intensity": null, "raman_active": true, "kinetic_energy": "O 93%"}, {"frequency_cm-1": 397, "symmetry": "Au (∥ b)", "relative_intensity": 68, "raman_active": false, "kinetic_energy": "O 87%"}, {"frequency_cm-1": 405, "symmetry": "Bu (⊥ b)", "relative_intensity": 19, "raman_active": false, "kinetic_energy": "O 95%"}, {"frequency_cm-1": 418, "symmetry": "Bg", "relative_intensity": null, "raman_active": true, "kinetic_energy": "O 92%"}, {"frequency_cm-1": 423, "symmetry": "Bu (⊥ b)", "relative_intensity": 31, "raman_active": false, "kinetic_energy": "O 89%"}, {"frequency_cm-1": 479, "symmetry": "Bu (⊥ b)", "relative_intensity": 46, "raman_active": false, "kinetic_energy": "O 93%"}, {"frequency_cm-1": 486, "symmetry": "Au (∥ b)", "relative_intensity": 6, "raman_active": false, "kinetic_energy": "O 97%"}, {"frequency_cm-1": 508, "symmetry": "Ag", "relative_intensity": null, "raman_active": true, "kinetic_energy": "O 99%"}, {"frequency_cm-1": 510, "symmetry": "Bg", "relative_intensity": null, "raman_active": true, "kinetic_energy": "O 98%"}, {"frequency_cm-1": 522, "symmetry": "Bu (⊥ b)", "relative_intensity": 8, "raman_active": false, "kinetic_energy": "O 97%"}, {"frequency_cm-1": 543, "symmetry": "Ag", "relative_intensity": null, "raman_active": true, "kinetic_energy": "O 99%", "motion": "stretches Cu–O"}, {"frequency_cm-1": 565, "symmetry": "Bu (⊥ b)", "relative_intensity": 13, "raman_active": false, "kinetic_energy": "O 90%", "motion": "stretches Cu–O"}, {"frequency_cm-1": 580, "symmetry": "Ag", "relative_intensity": null, "raman_active": true, "kinetic_energy": "O 95%"}, {"frequency_cm-1": 606, "symmetry": "Au (∥ b)", "relative_intensity": 28, "raman_active": false, "kinetic_energy": "O 87%", "motion": "stretches Cu–O"}]}, "structure": {"cell": {"a": 12.511, "b": 3.842, "c": 8.905, "beta": 133.77}, "sites": [["Y", "4i", 0.2531, 0, 0.8446], ["Y", "4i", 0.4134, 0, 0.6044], ["Cu", "2a", 0, 0, 0], ["O", "2b", 0, 0.5, 0], ["O", "4i", 0.0899, 0, 0.8917], ["O", "4i", 0.2056, 0, 0.5575], ["O", "4i", 0.3664, 0, 0.3026]], "relaxed_in": "r²SCAN", "starting_structure": "a calculated one from the Alexandria database"}, "ground_state": {"method": "r²SCAN", "program": "dft", "energy_above_hull_meV_per_atom": 59, "magnetic_order": "antiferromagnetic"}, "notes_on_the_results": {"notes": ["The Born charges, as means over directions and each element's atoms, are 3.81 for Y, 1.57 for Cu and −2.40 for O. A line's dipole needn't follow from the mean Born charges, since their principal values run from 0.42 to 2.37 for Cu and from −2.91 to −1.36 for O.", "The remaining notes are on the crystal's structure and ground state.", "Without a U, the gap in r²SCAN of a compound with moments on an open d shell can be several times too narrow."]}, "run_times": {"this_property": ["r²SCAN finite-difference Γ-point phonons with their ground state (24 atoms, 84 k-points, spin-polarised): 76 min on 16 vCPUs (AMD EPYC).", "r²SCAN single point with Berry-phase polarisation, 37 runs (24 atoms, 180 k-points, spin-polarised): 3.3 to 8.1 min each on 16 vCPUs (AMD EPYC), summing to 3.8 h.", "HSE06 single point (24 atoms, 36 k-points, spin-polarised): 90 s on 16 vCPUs (AMD EPYC).", "HSE06 DFPT permittivity and Born charges with their ground state (24 atoms, 36 k-points, spin-polarised): 46 min on 32 vCPUs (AMD EPYC).", "Together these used 106 vCPU-hours."]}}